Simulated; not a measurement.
{"formula": "C2H6AuO2PS2", "space_group": "P-1", "property": "effective masses", "method": {"name": "r²SCAN+rVV10 without spin–orbit coupling or phonons, as the bare bands' conductivity masses, averaged over each edge's carriers at 300 K", "program": "The DFT code and BoltzTraP2 26.3.1", "known_error": "We have no test on crystals of molecules, whose masses depend strongly on the functional, and whose real carriers often hop as small polarons."}, "notes": ["A carrier's mass is the harmonic mean over directions.", "The distance to the next band is the least at one k-point, among the states within 0.1 eV of the edge.", "Spin–orbit coupling on its heavy atoms can change the masses markedly.", "Values are capped at 50 mₑ. A heavier mass is only rough, and the interpolation's noise can make it far too light.", "Coordinates of k are in the reciprocal axes of the conventional cell.", "The remaining notes are on the crystal's structure and ground state.", "In a crystal of molecules, the gap in r²SCAN+rVV10 was typically 35 to 45% narrower than by G₀W₀ in our tests.", "With spin–orbit coupling a gap in r²SCAN+rVV10 is usually too narrow, so it needn't be nearer the real one than the gap without."], "structure": {"cell": {"a": 6.832, "b": 9.405, "c": 12.305, "alpha": 106.75, "beta": 98.41, "gamma": 104.28}, "sites": [["Au", "2i", 0.0096, 0.0202, 0.1345], ["Au", "2i", 0.0623, 0.9881, 0.6287], ["H", "2i", 0.0309, 0.5588, 0.1846], ["H", "2i", 0.1293, 0.4181, 0.2284], ["H", "2i", 0.2786, 0.5424, 0.1643], ["H", "2i", 0.227, 0.6882, 0.4061], ["H", "2i", 0.2878, 0.6142, 0.6137], ["H", "2i", 0.3027, 0.8949, 0.4703], ["H", "2i", 0.3532, 0.5768, 0.7466], ["H", "2i", 0.3744, 0.8096, 0.3384], ["H", "2i", 0.3796, 0.3904, 0.0004], ["H", "2i", 0.3854, 0.2029, 0.917], ["H", "2i", 0.4013, 0.2499, 0.0698], ["H", "2i", 0.5462, 0.7009, 0.7023], ["C", "2i", 0.1228, 0.4788, 0.1652], ["C", "2i", 0.3472, 0.7969, 0.4207], ["C", "2i", 0.4098, 0.5985, 0.6728], ["C", "2i", 0.4433, 0.2958, 0.0015], ["P", "2i", 0.1911, 0.7512, 0.9832], ["P", "2i", 0.3221, 0.2974, 0.5618], ["O", "2i", 0.0342, 0.3665, 0.0483], ["O", "2i", 0.3334, 0.6398, 0.9759], ["O", "2i", 0.4759, 0.4694, 0.6115], ["O", "2i", 0.4622, 0.1996, 0.5071], ["S", "2i", 0.0963, 0.2788, 0.4293], ["S", "2i", 0.2371, 0.251, 0.7022], ["S", "2i", 0.2409, 0.8539, 0.8627], ["S", "2i", 0.2497, 0.8888, 0.1505]], "relaxed_in": "r²SCAN+rVV10", "starting_structure": "a measured one from the Crystallography Open Database"}, "values": {"electron_mass_mₑ": 0.8, "electron_masses_by_direction_mₑ": {"along c": 0.27, "at 22° from [110]": 15, "at 15° from [1−10]": 30}, "electron_density_of_states_mass_mₑ": 4.0, "effective_density_of_conduction_states_at_300_K_per_cm3": 2e+20, "conduction_bottom_at": "near k = (0.3, 0.32, 0.03)", "distance_to_the_next_conduction_band_eV": 0.32, "hole_mass_mₑ": 0.77, "hole_masses_by_direction_mₑ": {"along c": 0.26, "at 19° from [1−10]": "over 50", "at 21° from [110]": "over 50"}, "hole_density_of_states_mass_mₑ": 4.9, "effective_density_of_valence_states_at_300_K_per_cm3": 2.7e+20, "valence_top_at": "zone-boundary point k = (0.5, 0, 0)", "distance_to_the_next_valence_band_eV": 0.27}, "ground_state": {"method": "r²SCAN+rVV10", "program": "dft", "energy_above_hull_meV_per_atom": 133, "magnetic_order": "none"}, "notes_on_the_results": {"notes": ["The conduction band comes within 0.02 eV of its bottom at the zone-boundary point k = (0.5, 0, 0) too.", "Holes, whose edge lies at the zone-boundary point k = (0.5, 0, 0): 0.26 mₑ along c, 100 at 19° from [1−10] and 170 at 21° from [110], with a harmonic mean of 0.77. Their density-of-states mass, with all bands and valleys, is 4.89 mₑ. At the edge's own wavevector, the next band lies 0.38 eV lower. Among the states within 0.1 eV of the edge, that vertical distance falls to about 0.27 eV.", "The remaining notes are on the crystal's structure and ground state.", "Its volume ends 5% smaller than in the measured structure from which it began. The calculation leaves out thermal and zero-point expansion."]}, "run_times": {"this_property": ["r²SCAN+rVV10 single point with band energies, 7 runs (56 atoms, 18 k-points): from 14 s (bands at 1 k-point) to 1.9 min (bands at 320 k-points) on 16 vCPUs, summing to 6.8 min.", "BoltzTraP2, band interpolation and Boltzmann transport (56 atoms, 4 bands, 745 irreducible k-points): 20 s on 4 vCPUs (Intel Xeon).", "Together these used 1.8 vCPU-hours."]}}